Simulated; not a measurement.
{"formula": "PdH", "space_group": "Fm-3m", "property": "the elastic constants, and the bulk, shear and Young's moduli", "method": {"name": "small strains, starting from the crystal as relaxed in BLYP", "program": "our DFT code", "run_in": "BLYP", "as_run": ["Our DFT code strained the relaxed crystal, in BLYP."], "by_quantity": ["elastic constant C₁₁, elastic constant C₁₂, elastic constant C₁₃, elastic constant C₃₃, elastic constant C₄₄, elastic constant C₆₆: BLYP; from a calculation that gave no moduli"], "in_general": "The cell is strained slightly along each independent direction, its atoms are relaxed, and the elastic constants are read from the stresses, in the ground state's own method and magnetic order. The moduli are Hill's means for a dense polycrystal at 0 K. They say how a perfect crystal gives at first, and nothing of when it yields or breaks. Our DFT code, VASP or ABINIT gives the forces and stresses, and our own scripts fit the constants to them. Outside our DFT code they also relax the atoms, and they correct VASP's stress for its cutoff."}, "notes": ["Our DFT code strained the relaxed crystal, in BLYP."], "structure": {"cell": {"a": 4.216}, "sites": [["Pd", "4a", 0, 0, 0], ["H", "4b", 0.5, 0.5, 0.5]], "relaxed_in": "BLYP", "starting_structure": "a measured one from the Crystallography Open Database"}, "values": {"bulk_modulus_in_GPa": null, "shear_modulus_in_GPa": null, "Young's_modulus_in_GPa": null}, "notes_on_the_results": {"notes": ["Elastic constants in GPa (atoms relaxed under strains of about 2%): C₁₁ = 141, C₁₂ = 146, C₄₄ = 47.8.", "The crystal is mechanically unstable, and has no moduli: a strain in the proportions ε₁ = ε₂ = −0.5, ε₃ = 1 lowers its energy."], "on_the_method": {"caveats": ["The crystal is mechanically unstable, and has no moduli: a strain in the proportions ε₁ = ε₂ = −0.5, ε₃ = 1 lowers its energy."]}}, "run_times": {"this_calculation": ["Our DFT code, BLYP relaxation in a fixed cell for the elastic constants, 2 runs (2 atoms, 27×27×27 k-mesh, 1 step): 2 s each on 16 vCPUs (AMD EPYC)."]}}